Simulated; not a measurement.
{"formula": "Sr6PN2F3", "space_group": "C2/m", "property": "spin–orbit splittings at the band edges", "method": {"name": "r²SCAN with spin–orbit coupling", "program": "dft", "known_error": "In our tests on 11 semiconductors with no atom heavier than tellurium, r²SCAN's split-off energies were typically 5% under the measured ones (in Carrier and Wei, arXiv:cond-mat/0403409), while its gaps are usually too narrow, and its spin splittings have had only one test against measurement (Sakano et al., arXiv:1205.3005)."}, "notes": ["The bands, and so the gap, were made self-consistent with spin–orbit coupling, with no atom moved.", "The crystal has an inversion, which with time reversal keeps every level twofold, so no band's spins are split.", "Coordinates of k are in the reciprocal axes of the conventional cell.", "The remaining notes are on the crystal's structure and ground state.", "The gap in r²SCAN is typically 20 to 30% too narrow, by our tests."], "values": {"r²SCAN_gap_without_the_coupling_eV": 1.45, "r²SCAN_gap_with_the_coupling_eV": 1.45, "valence_top_at": "zone-boundary point k = (0, 1, 0)", "conduction_bottom_at": "Γ", "valence_spin_splitting_meV": 0, "valence_spin_splitting_coefficient_α_eV_Å": 0, "conduction_spin_splitting_meV": 0, "conduction_spin_splitting_coefficient_α_eV_Å": 0}, "structure": {"cell": {"a": 6.83, "b": 12.098, "c": 6.581, "beta": 106.78}, "sites": [["Sr", "4i", 0.3114, 0, 0.7759], ["Sr", "8j", 0.2442, 0.1848, 0.2261], ["P", "2a", 0, 0, 0], ["N", "4g", 0, 0.3345, 0], ["F", "2d", 0, 0.5, 0.5], ["F", "4h", 0, 0.1994, 0.5]], "relaxed_in": "r²SCAN", "starting_structure": "a calculated one from the Alexandria database"}, "ground_state": {"method": "r²SCAN", "program": "dft", "energy_above_hull_meV_per_atom": 91, "magnetic_order": "none"}, "notes_on_the_results": {"notes": ["Without the coupling, neither edge is a threefold level that lies clear of the other bands, so no split-off energy is given."]}, "run_times": {"this_property": ["r²SCAN+SOC single point with band energies (12 atoms, 36 k-points, with a search for the band edges over many further k-points): 14 s on 16 vCPUs (AMD EPYC)."]}}